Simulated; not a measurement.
{"formula": "Yb2P2O7", "space_group": "C2/m", "property": "refractive index and optical absorption", "method": {"name": "r²SCAN by independent particles, moved to HSE06's gap, without excitons, local fields, phonons or spin–orbit coupling", "program": "dft", "known_error": "We have no test on compounds of ytterbium, and in our tests on 54 other crystals with direct gaps over 1.2 eV, it missed the refractive index measured below the gap by 3% on average."}, "notes": ["The onsets share the error of HSE06's gap. In our tests on two compounds of divalent ytterbium, HSE06's gap without spin–orbit coupling was 0.3 and 0.85 eV narrower than the measured one.", "HSE06 puts ytterbium's filled 4f levels too high, so a gap that starts from them is too narrow, and far too narrow with the coupling.", "The remaining notes are on the crystal's structure and ground state.", "r²SCAN binds trivalent Yb too weakly, by about 0.6 eV for each Yb atom beyond its usual error, and divalent YbCl₂ by 0.4, in our tests against measurement.", "r²SCAN puts ytterbium's filled 4f states too high, so the real gap may be much wider than r²SCAN's.", "With spin–orbit coupling a gap in r²SCAN is usually too narrow, so it needn't be nearer the real one than the gap without."], "caution": "Some of these results are doubtful; see the notes after them.", "values": {"refractive_index_at_long_wavelengths": 1.79, "electronic_permittivity": 3.21, "refractive_index_at_589_nm": 1.89, "refractive_index_at_589_nm_by_polarisation": {"at 37° from c": 1.87, "at 27° from a": 1.89, "along b": 1.9}, "birefringence_at_long_wavelengths": 0.024, "birefringence_at_589_nm": 0.028, "abbe_number": null, "onset_of_direct_absorption_at_1_per_μm_eV": 2.58, "onset_above_band_gap_eV": 0.21, "onset_of_direct_absorption_at_10_per_μm_eV": 3.86, "direct_absorption_at_589_nm_per_μm": 0, "efficiency_of_an_ideal_solar_cell_0.5_μm_thick_by_direct_absorption_percent": 12.0}, "structure": {"cell": {"a": 6.892, "b": 9.234, "c": 4.688, "beta": 100.58}, "sites": [["Yb", "4g", 0, 0.3072, 0], ["P", "4i", 0.2135, 0, 0.413], ["O", "2c", 0, 0, 0.5], ["O", "4i", 0.3594, 0, 0.698], ["O", "8j", 0.2261, 0.1372, 0.236]], "relaxed_in": "r²SCAN", "starting_structure": "a calculated one from the Alexandria database"}, "ground_state": {"method": "r²SCAN", "program": "dft", "energy_above_hull_meV_per_atom": 122, "magnetic_order": "none"}, "notes_on_the_results": {"notes": ["The shift to HSE06's gap, of 2.21 eV, is probably set by d or f levels. It would then be false for the other transitions, and this spectrum far from the real one.", "Every transition is moved up by 2.21 eV, which makes the least direct gap 2.37 eV, as in HSE06. That is also its band gap.", "The transition across r²SCAN's least direct gap, at Γ, is forbidden or nearly so: its Kane energy 2|p|²/m is under 0.01 eV. No transition at that point up to 3.0 eV higher has a mean Kane energy of 1 eV.", "Some polarisation reaches 1 per μm at 2.47 eV, and at 2.59 eV all of them do, a spread of 0.11 eV. The first polarisation lies at 6° from a and the last at 35° from c, 71° apart.", "Up to 9 eV, the mean ε₂, smoothed by 0.1 eV, has peaks of 1.1 at 2.8 eV, 1.8 at 4.1 eV and 1.7 at 4.8 eV.", "The mean index rises by 0.1864 from 656 to 486 nm, for an Abbe number of 4.8, which doesn't count, since the crystal absorbs at or near those wavelengths.", "The mean indices, the absorption, its onsets and the efficiency are from n and k averaged over the three principal polarisations, whose permittivities are the eigenvalues of the complex tensor. The electronic permittivity is the mean of those eigenvalues in the static limit, and so needn't be the mean index squared.", "Sunlight (AM1.5G) offers 8.0 mA/cm² above the band gap of 2.37 eV, of which a film 500 nm thick on a mirror, with no reflection at its front, absorbs 6.3. With only the radiative loss of a perfect absorber with that gap, a film's efficiency would be 12.0%. That is as uncertain as the absorption near the edge.", "The shift exceeds the gap that it corrects, so the strength of the absorption near the edge is uncertain. r²SCAN misplaces the f levels of Yb, so the transitions from or to them are unreliable.", "Spin–orbit coupling, which is left out, narrows the least direct gap by 0.63 eV, and may move the onsets by as much. The absorption at 589 nm could then be much stronger. A solar cell's efficiency could be far from this one."]}, "run_times": {"this_property": ["HSE06 single point with band energies (11 atoms, 135 k-points, bands at 7 k-points): 2.7 min on 16 vCPUs (AMD EPYC).", "r²SCAN single point with independent-particle optics (11 atoms, 252 k-points, 63-point k-mesh for the optics, 93 bands, k·p interpolation between the k-points): 64 s on 4 vCPUs (Intel Xeon).", "r²SCAN single point with independent-particle optics (11 atoms, 252 k-points, 1 k-point for the optics, 24 empty bands): 34 s on 4 vCPUs (Intel Xeon).", "Together these used 49 vCPU-minutes."]}}